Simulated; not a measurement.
{"formula": "LaMgPdGa2", "space_group": "Imm2", "property": "optical response and colour of a metal", "method": {"name": "r²SCAN", "program": "dft", "known_error": "In our tests on 21 metals, its reflectance near 633 nm missed the measured one by 4 percentage points in the median, but by 19 to 28 in copper, TiN and AuAl₂, and in an earlier test by 38 in VN."}, "notes": ["The spectrum is that of independent particles, without local fields or spin–orbit coupling. The free electrons' damping isn't calculated, but taken as 0.1 eV. The transitions between bands are smeared by 0.1 eV, and their lifetimes, which would smooth peaks and dips, are left out.", "A reflectance is a flat surface's at normal incidence, and the colour is that of its mirror reflection in daylight. They and ε are means over polarisations. The film is free-standing and has that mean ε, and the sunlight is AM1.5G. The sphere is far smaller than the wavelength, and a value for a range is a mean over photon energy.", "r²SCAN misplaces the f levels of La, so the transitions from or to them are unreliable.", "The lowest plasmon is taken as the first energy at which ε₁ rises through zero with an ε₂ under 2, or under 5 if that zero is sharp. The strongest peak of energy loss can lie far higher. Over 8 eV ε₁ often grazes zero, so the plasmon can be many eV wide, and another zero could have counted. Its energy hasn't been tested against measurement."], "values": {"unscreened_plasma_energy_of_free_electrons_eV": 4.43, "least_unscreened_plasma_energy_over_polarisations_eV": 4.34, "polarisation_of_plasmon_and_onset": "none, as they are those of the mean ε", "lowest_plasmon_eV": 12.65, "interband_onset_eV": null, "reflectance_percent": {"450 nm": 50, "550 nm": 53, "633 nm": 59, "650 nm": 59}, "permittivity_at_633_nm": {"ε1": -5.5, "ε2": 21}, "interband_ε2": {"0.5 eV": 49, "0.75 eV": 51, "1 eV": 38, "1.25 eV": 23, "1.5 eV": 18, "2 eV": 19, "3 eV": 13, "5 eV": 6.4}, "plasmonic_quality_−ε1/ε2_at_633_nm": 0.26, "colour_CIELAB": {"L*": 79, "a*": 2, "b*": 4, "C*": 4}, "sunlight_absorbed_by_an_opaque_piece_percent": 40, "daylight_through_a_10_nm_film_percent": 26, "width_of_hyperbolic_range_eV": 0.0, "absorption_of_a_small_sphere_in_water_um2_per_um3": {"400 to 700 nm": 17, "700 to 1350 nm": 5.8}, "mean_interband_ε2_from_800_to_2500_nm": 35}, "structure": {"cell": {"a": 4.26, "b": 4.376, "c": 11.206}, "sites": [["La", "2a", 0, 0, 0], ["Mg", "2b", 0, 0.5, 0.2542], ["Pd", "2a", 0, 0, 0.6216], ["Ga", "2a", 0, 0, 0.3977], ["Ga", "2b", 0, 0.5, 0.7512]], "relaxed_in": "r²SCAN", "starting_structure": "a calculated one from the Alexandria database"}, "ground_state": {"method": "r²SCAN", "program": "dft", "energy_above_hull_meV_per_atom": 75, "magnetic_order": "none"}, "notes_on_the_results": {"notes": ["The free electrons' plasma energy is 4.43 eV (4.3 along a, 4.4 along b and 4.5 along c). The mean ε₁ first rises through zero at 1.54 eV, but with an ε₂ of 19 that is too damped to count as a plasmon. The lowest zero that is sharp, or has little loss, is the plasmon at 12.65 eV.", "Up to 8 eV, the mean ε₂ of the transitions between bands has local peaks of 51 at 0.7 eV and 24 at 1.8 eV. It is already over 1 at 0.3 eV, the lowest energy that is looked at, so no onset is given. A clear window, in which it stays under 1 just above the plasmon, is looked for only where the plasmon lies under 5 eV.", "At 633 nm, depending on the polarisation, it reflects 64% along a, 59% along b and 55% along c, a contrast of 8 points by the unrounded values.", "The absorption of a small sphere of it in water has no strong, clear peak between 0.5 and 5 eV, but rises to 80 μm² per μm³ by 5 eV. The sphere's plasmon needs ε₁ near −3.5 and a small ε₂.", "From 1.38 eV to 1.81 eV, ε₁ is negative for one polarisation and positive for another. But to count as hyperbolic it has to be larger in size than ε₂ in both, and no such range is 0.05 eV wide. Within that stretch it comes nearest at 1.51 eV, where ε is 5.9 + 20i along a, −4.2 + 17i along b and −5.3 + 18i along c."]}, "run_times": {"this_property": ["r²SCAN single point with independent-particle optics (5 atoms, 576 k-points, 82 bands, k·p interpolation between the k-points): 59 s on 4 vCPUs (AMD EPYC)."]}}